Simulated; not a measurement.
{"formula": "CuAs2O4", "space_group": "P4_2/mbc", "property": "the optical frequencies, with the atoms that move in each", "method": {"name": "lattice dynamics at Γ, starting from the crystal as relaxed in rVV10", "program": "VASP 6.6.1", "run_in": "rVV10", "as_run": ["VASP calculated the vibrations at Γ from displacements in rVV10, for the relaxed crystal, in its magnetic order."], "in_general": "The harmonic frequencies at the zone centre of the primitive cell are calculated in the ground state's own method and magnetic order, for a metal or an insulator. They leave out the longitudinal shift, anharmonicity and the rest of the zone, so they can't show that a crystal is stable. Against 15 or more crystals' measurements, r²SCAN's and HSE06's highest frequency was typically 2 or 3% off, more if soft. Our DFT code gives the force constants, or VASP the forces on displaced atoms, from which our own scripts take them. The scripts impose the crystal's symmetry and the acoustic sum rule, and find the modes."}, "notes": ["VASP calculated the vibrations at Γ from displacements in rVV10, for the relaxed crystal, in its magnetic order."], "caution": "Some of these results are doubtful; see the notes after them.", "values": {"lowest_optical_vibration_at_Γ_in_cm⁻¹": -10, "highest_vibration_at_Γ_without_the_longitudinal_shift_in_cm⁻¹": 704}, "structure": {"cell": {"a": 8.692, "c": 5.705}, "sites": [["Cu", "4d", 0, 0.5, 0.25], ["As", "8h", 0.1595, 0.1996, 0], ["O", "8g", 0.2008, 0.7008, 0.25], ["O", "8h", 0.1239, 0.4046, 0]], "relaxed_in": "rVV10", "starting_structure": "a measured one from the Crystallography Open Database"}, "notes_on_the_results": {"notes": ["Optical vibrations at Γ in cm⁻¹, each with the element that has the largest share of its kinetic energy: 10i (77% O), 22 (71% As), 33 (×2, 52% As), 55 (70% As), 58 (×2, 54% As), 63 (66% As), 64 (68% O), 87 (×2, 45% As), 97 (×2, 70% O), 103 (×2, 88% Cu), 106 (70% As), 125 (74% As), 127 (74% As), 129 (×2, 54% O), 129 (70% As), 146 (44% O), 154 (47% O), 164 (×2, 61% As), 171 (×2, 64% Cu), 172 (54% As), 179 (52% O), 189 (66% As), 195 (48% O), 222 (×2, 54% O), 227 (72% As), 242 (×2, 42% O), 242 (81% As), 253 (×2, 58% As), 257 (68% O), 278 (58% O), 336 (56% O), 337 (×2, 83% O), 363 (63% O), 372 (×2, 98% O), 374 (×2, 45% O), 384 (72% O), 386 (46% O), 400 (52% O), 402 (×2, 79% O), 409 (86% O), 412 (85% O), 413 (×2, 83% O), 417 (83% O), 448 (82% O), 457 (×2, 78% O), 479 (83% O), 484 (77% O), 485 (77% O), 506 (98% O), 521 (×2, 93% O), 521 (×2, 89% O), 522 (100% O), 553 (89% O), 574 (92% O), 627 (×2, 89% O), 672 (×2, 90% O), 675 (90% O), 678 (91% O), 695 (89% O), 704 (90% O). In a polar crystal these are the transverse frequencies.", "The lowest frequency is too near zero to tell whether the crystal would distort, since for such a vibration a real one under 29 cm⁻¹ can't be told from an imaginary one.", "By site, the lowest vibration's kinetic energy is 69% O1 and 16% Cu.", "With an imaginary vibration, no element's frequency in step with its copies is given, nor the root mean square of all."], "on_the_method": {"caveats": ["The lowest frequency is too near zero to tell whether the crystal would distort, since for such a vibration a real one under 29 cm⁻¹ can't be told from an imaginary one."]}}, "run_times": {"this_calculation": ["VASP, rVV10 forces in one displaced cell for Γ phonons, 16 runs (28 atoms, 54 k-points, spin-polarised): 9.2 to 26 min each on 16 vCPUs, summing to 4.5 h."]}}